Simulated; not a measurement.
{"formula": "Li2Mn3TeO8", "space_group": "C2/c", "property": "relaxed structure and formation energy", "method": {"name": "r²SCAN+U (U = 1.7 eV on Mn)", "program": "dft", "known_error": "On oxides and halides with a U in our tests, it missed measured formation enthalpies by 0.03 eV per atom and volumes by 1% on average. Its competing phases and elements may have used any of our builds. Put on one zero, their energies agreed within 0.13 meV per atom in nine of ten, but about one magnetic run in fifty ended in another state."}, "notes": ["A learned potential took the relaxation's first steps, and DFT finished it. No distortion of lower symmetry was looked for, except any that an order of spins or orbitals brings, so the crystal may be unstable against one.", "The values with spin–orbit coupling rest on a further run, with no atom moved and the spins started along c. All the others leave it out.", "The hull is built from a list of measured and predicted phases of these elements, in the same method. Most of those were relaxed by a learned potential and then loosely by DFT, which in a few left the potential's cell as it was.", "The energies of the metals with a U, and of O₂, F₂ and Cl₂, each have a shift that is fitted to measured formation enthalpies.", "A label such as Mn1 counts that element's sites, in the structure's order.", "The formation energy is relative to bcc Li, Mn's fitted energy, trigonal Te and O₂'s fitted energy.", "In our tests on oxides, the gap in r²SCAN with a U missed measured ones by 0.5 eV on average, and was about as often too wide as too narrow.", "r²SCAN+U can choose the wrong magnetic order, or give one to a crystal that really has none."], "caution": "Some of these results are doubtful; see the notes after them.", "structure": {"cell": {"a": 10.39, "b": 6.013, "c": 10.803, "beta": 109.83}, "sites": [["Li", "8f", 0.1845, 0.2406, 0.2905], ["Mn", "4a", 0, 0, 0], ["Mn", "4b", 0, 0.5, 0], ["Mn", "4c", 0.25, 0.25, 0], ["Te", "4e", 0, 0.7291, 0.25], ["O", "8f", 0.107, 0.2714, 0.6325], ["O", "8f", 0.1161, 0.0448, 0.8621], ["O", "8f", 0.117, 0.4904, 0.8634], ["O", "8f", 0.123, 0.271, 0.0906]], "relaxed_in": "r²SCAN+U (U = 1.7 eV on Mn)", "before_relaxation": {"source": "a calculated one from the Materials Project", "space_group": "C2/c", "cell": {"a": 10.554, "b": 6.137, "c": 10.899, "beta": 109.76}, "sites": [["Li", "8f", 0.1841, 0.2458, 0.2903], ["Mn", "4a", 0, 0, 0], ["Mn", "4b", 0, 0.5, 0], ["Mn", "4c", 0.25, 0.25, 0], ["Te", "4e", 0, 0.7348, 0.25], ["O", "8f", 0.1073, 0.2683, 0.6322], ["O", "8f", 0.116, 0.0406, 0.8624], ["O", "8f", 0.1167, 0.4844, 0.8645], ["O", "8f", 0.1215, 0.2689, 0.0908]]}}, "values": {"formation_energy_eV_per_atom": -1.898, "energy_above_hull_meV_per_atom": 26, "band_gap_eV": 0.85, "gap_is_direct": false, "least_direct_gap_eV": 0.86, "density_g_per_cm3": 4.54, "volume_Å3_per_atom": 11.34, "magnetic_order": "antiferromagnetic", "kind_of_order_is_decided_in_this_method": true, "net_moment_μB_per_formula_unit": 0.0, "formation_energy_with_spin_orbit_eV_per_atom": -1.892, "band_gap_with_spin_orbit_eV": 0.85, "dimensions_of_bonding": 3, "is_polar": false, "nearest_neighbours_Å": {"Mn–O": 1.9, "Te–O": 1.93, "Li–O": 2.03}, "neighbours": {"Li": "4 O (1 at 2.03, 2 at 2.04 and 1 at 2.10 Å) [LiO₄ tetrahedron, angles 105 to 116°]", "Mn1": "6 O (2 at 2.10, 2 at 2.21 and 2 at 2.23 Å) [MnO₆ octahedron, angles 75 to 105°]", "Mn2 and Mn3": "6 O at 1.90 to 2.21 Å [MnO₆ octahedron, uneven bonds, angles 78 to 102°]", "Te": "6 O (2 at 1.93, 2 at 1.94 and 2 at 1.95 Å) [TeO₆ octahedron]", "O1, O2 and O3": "1 Te at 1.93 to 1.95 Å, 2 Mn at 2.02 to 2.23 Å and 1 Li at 2.03 to 2.10 Å", "O4": "3 Mn (1 at 1.90, 1 at 1.91 and 1 at 2.10 Å) and 1 Li at 2.04 Å"}, "shortest_distances_of_other_pairs_Å": {"Mn–Mn": 3.0, "Li–Mn": 3.4, "Li–Li": 3.53}, "lowest_mixture_of_other_formulas": [{"formula": "Mn2O3", "space_group": "Pbca", "share_of_atoms": 0.476, "formation_energy_eV_per_atom": -2.018, "structure_is_from": "the Materials Project"}, {"formula": "Li2TeO3", "space_group": "C2/c", "share_of_atoms": 0.286, "formation_energy_eV_per_atom": -1.848, "structure_is_from": "the Materials Project"}, {"formula": "Li2MnTeO6", "space_group": "P-31c", "share_of_atoms": 0.238, "formation_energy_eV_per_atom": -1.824, "structure_is_from": "our own calculations"}], "energy_above_that_mixture_meV_per_atom": 26}, "notes_on_the_results": {"notes": ["Through its 4 O, Li shares corners with 9 Mn and 3 Te. Through its 6 O, each Mn shares edges with 4 Mn and 2 Te, and corners with 6 Li. Through its 6 O, Te shares edges with 6 Mn, and corners with 6 Li.", "Another structure of this formula, one from the Materials Project in space group Cmc2_1, lies 17 meV per atom below the crystal. That structure has a formation energy of −1.914 eV per atom and 10.8 Å³ per atom, and is listed with 28 atoms in its primitive cell. On its own mesh of k-points, that structure's gap is 0.7 eV in r²SCAN+U (a full calculation may find another magnetic order, and a gap that differs by about 1 eV).", "Occupations of the d shells' natural orbitals, out of 1 for each spin, with U = 1.7 eV on Mn: Mn1, majority 1.00, 0.99 × 3, 0.98 and minority 0.12, 0.09, 0.04, 0.03, 0.02; Mn2, majority 1.00, 0.99 × 3, 0.47 and minority 0.25, 0.15, 0.09, 0.07, 0.03; Mn3, majority 1.00, 0.99 × 3, 0.47 and minority 0.25, 0.15, 0.10, 0.07, 0.03.", "The electrons with a U may settle in several states, and this is the lowest that a search found in this cell.", "The band gap is indirect, from the zone-boundary point k = (0, 0, 0.5) to the zone-boundary point k = (1, 0, 0). The least direct gap lies at the zone-boundary point k = (1, 0, 0). Here k is in the reciprocal axes of the conventional cell."]}, "run_times": {"relaxation_and_ground_state": ["The learned potential PET-OMat, first guess at the structure, which DFT may not use (28 atoms): 7 s on 4 vCPUs (AMD EPYC).", "r²SCAN+U single point, 46 runs (spin-polarised): from 10 s (28 atoms, 18 k-points, light settings) to 59 s (56 atoms, 36 k-points, light settings) on 16 vCPUs, summing to 21 min.", "r²SCAN+U search for the lowest filling of the orbitals, 2 runs (28 atoms, 15 k-points, spin-polarised, light settings): 45 s to 2.0 min each on 4 vCPUs (Intel Xeon).", "r²SCAN+U relaxation, 3 runs (28 atoms, 64 k-points, spin-polarised, 8 steps): 44 to 80 s each on 16 vCPUs (Intel Xeon), summing to 3.1 min.", "r²SCAN+U single point with band energies, 3 runs (28 atoms, spin-polarised): from 26 s (108 k-points, bands at 53 k-points) to 2.6 min (108 k-points, bands at 230 k-points) on 16 vCPUs, summing to 3.5 min.", "r²SCAN+U+SOC single point with band energies (28 atoms, 32 k-points, bands at 14 k-points): 57 s on 16 vCPUs (Intel Xeon).", "Together these used 7.7 vCPU-hours."]}}